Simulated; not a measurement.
{"formula": "V2O(BO3)", "space_group": "P2_1/c", "property": "altermagnetism and spin splitting", "method": {"name": "r²SCAN+U (U = 1 eV on V)", "program": "dft", "known_error": "Its classing of a given order agreed with a second analysis for all 137 antiferromagnets in our tests, so it is as sure as the calculated order and structure."}, "notes": ["The remaining notes are on the crystal's structure and ground state.", "r²SCAN+U can choose the wrong magnetic order, or give one to a crystal that really has none.", "With a U, an order of the d orbitals can distort a crystal far more than it really does."], "caution": "The crystal's structure or ground state is in some doubt; see the notes after the results.", "values": {"is_altermagnet": false, "largest_spin_moment_within_a_sphere_μB": 1.88, "best_other_order_less_best_altermagnet_meV_per_magnetic_atom": -12}, "structure": {"cell": {"a": 3.115, "b": 9.201, "c": 10.014, "beta": 107.44}, "sites": [["V", "4e", 0.0449, 0.113, 0.3051], ["V", "4e", 0.3272, 0.6172, 0.5618], ["B", "4e", 0.3734, 0.1606, 0.624], ["O", "4e", 0.1309, 0.5121, 0.3781], ["O", "4e", 0.2275, 0.2344, 0.4977], ["O", "4e", 0.3985, 0.0143, 0.628], ["O", "4e", 0.4949, 0.2391, 0.7489]], "relaxed_in": "r²SCAN+U (U = 1 eV on V)", "starting_structure": "a calculated one from the Open Quantum Materials Database"}, "ground_state": {"method": "r²SCAN+U", "program": "dft", "energy_above_hull_meV_per_atom": 7, "magnetic_order": "antiferromagnetic"}, "notes_on_the_results": {"notes": ["In the calculated order, spins are parallel out to 2.85 Å, and opposed in all of the V2–V2 pairs at 2.97 Å and in all of the V1–V1 pairs at 3.11 Å. An element's sites are numbered as they come in the structure. The real crystal's pattern can be another.", "It isn't an altermagnet, since a translation takes one spin's atoms to the other's, which makes the two spins' bands the same at every k-point. Of the orders that were searched, the best altermagnet lies 12 meV per V higher.", "The remaining notes are on the crystal's structure and ground state.", "The crystal's relaxation began in space group Pnma with 28 atoms in the primitive cell, and didn't keep that symmetry.", "The ground state's Fermi level lies about 0.1 eV above a gap of about 0.3 eV, with 4 electrons between them for every 56 atoms, and about 0.6 eV below a gap of about 1.6 eV, with 8 holes between them for every 56 atoms.", "The crystal comes out as a metal with its U, which suits insulators: a U favours moments, and an order of charges or orbitals that would open a gap can be missed."]}}